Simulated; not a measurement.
{"formula": "CuSeO3·2H2O", "space_group": "P2_12_12_1", "property": "infrared spectrum", "method": {"name": "r²SCAN, from the harmonic vibrations at Γ and the Born charges, with those charges from Berry phases, and with the electronic permittivity in HSE06", "program": "dft", "known_error": "In our tests of r²SCAN on 200 measured infrared and Raman lines of 41 crystals, half of the frequencies were within 1.6% and nine in ten within 7%, soft ones worst, but no intensity was compared with a measurement; none of those tests was on a magnet."}, "notes": ["In our tests HSE06's electronic permittivity was 5% below the measured one in MnO, and 7 to 25% below PBEsol+U's in four oxides.", "By symmetry, the optical modes are 33A, seen in Raman spectra alone; and 32B1 + 32B2 + 32B3, seen in both Raman and infrared spectra.", "Only a few kinds of bond are examined in naming a mode's motion, so it may also stretch others.", "The lines are at their harmonic, transverse frequencies. Stability away from Γ wasn't calculated. Intensities are areas, averaged over directions and for a mole of the formula as it's written. A relative one has the largest as 100, and is null where symmetry forbids the line. Brackets give the direction of the field that is absorbed. Only the main shares of the kinetic energy are given.", "Harmonic stretches of bonds to H lie several per cent above the real ones.", "The remaining notes are on the crystal's structure and ground state.", "r²SCAN can choose the wrong magnetic order, or give one to a crystal that really has none."], "caution": "The crystal's structure or ground state is in some doubt; see the notes after the results.", "structure": {"cell": {"a": 6.604, "b": 7.367, "c": 9.175}, "sites": [["Cu", "4a", 0.2275, 0.0381, 0.0971], ["H", "4a", 0.0103, 0.449, 0.1576], ["H", "4a", 0.0691, 0.6476, 0.1809], ["H", "4a", 0.121, 0.3158, 0.9439], ["H", "4a", 0.1904, 0.624, 0.541], ["Se", "4a", 0.0223, 0.7911, 0.8597], ["O", "4a", 0.0018, 0.9793, 0.9685], ["O", "4a", 0.019, 0.8915, 0.6903], ["O", "4a", 0.0463, 0.064, 0.3102], ["O", "4a", 0.188, 0.2958, 0.0399], ["O", "4a", 0.223, 0.2176, 0.6382]], "relaxed_in": "r²SCAN", "starting_structure": "a measured one from the Crystallography Open Database"}, "values": {"infrared_active_lines": 96, "strongest_line_cm-1": 3085, "its_intensity_km_per_mol": 1957, "total_intensity_km_per_mol": 11716, "highest_polar_longitudinal_frequency_cm-1": 3635, "lines": [{"frequency_cm-1": 65, "symmetry": "A", "relative_intensity": null, "raman_active": true, "kinetic_energy": "Cu 44%, O 34%, Se 21%"}, {"frequency_cm-1": 72, "symmetry": "B1 (∥ c)", "relative_intensity": 0, "raman_active": true, "kinetic_energy": "O 48%, Cu 32%, Se 19%"}, {"frequency_cm-1": 78, "symmetry": "A", "relative_intensity": null, "raman_active": true, "kinetic_energy": "O 47%, Se 35%, Cu 16%"}, {"frequency_cm-1": 84, "symmetry": "B3 (∥ a)", "relative_intensity": 0, "raman_active": true, "kinetic_energy": "O 58%, Cu 21%, Se 16%", "motion": "shifts H₂O groups"}, {"frequency_cm-1": 96, "symmetry": "B2 (∥ b)", "relative_intensity": 0, "raman_active": true, "kinetic_energy": "Se 45%, O 41%", "motion": "shifts SeO₃ groups"}, {"frequency_cm-1": 97, "symmetry": "B1 (∥ c)", "relative_intensity": 0, "raman_active": true, "kinetic_energy": "O 40%, Cu 33%, Se 25%"}, {"frequency_cm-1": 108, "symmetry": "A", "relative_intensity": null, "raman_active": true, "kinetic_energy": "Se 44%, O 35%, Cu 20%", "motion": "shifts SeO₃ groups"}, {"frequency_cm-1": 112, "symmetry": "B2 (∥ b)", "relative_intensity": 0, "raman_active": true, "kinetic_energy": "Se 45%, O 40%", "motion": "shifts SeO₃ groups"}, {"frequency_cm-1": 114, "symmetry": "B2 (∥ b)", "relative_intensity": 0, "raman_active": true, "kinetic_energy": "Cu 61%, O 28%"}, {"frequency_cm-1": 114, "symmetry": "B3 (∥ a)", "relative_intensity": 0, "raman_active": true, "kinetic_energy": "Se 46%, O 35%, Cu 19%"}, {"frequency_cm-1": 119, "symmetry": "B1 (∥ c)", "relative_intensity": 0, "raman_active": true, "kinetic_energy": "O 68%, Se 23%", "motion": "shifts H₂O groups"}, {"frequency_cm-1": 127, "symmetry": "B3 (∥ a)", "relative_intensity": 0, "raman_active": true, "kinetic_energy": "O 91%"}, {"frequency_cm-1": 127, "symmetry": "A", "relative_intensity": null, "raman_active": true, "kinetic_energy": "O 56%, Cu 29%"}, {"frequency_cm-1": 127, "symmetry": "B1 (∥ c)", "relative_intensity": 0, "raman_active": true, "kinetic_energy": "O 54%, Se 38%"}, {"frequency_cm-1": 134, "symmetry": "A", "relative_intensity": null, "raman_active": true, "kinetic_energy": "O 65%, Cu 19%"}, {"frequency_cm-1": 134, "symmetry": "B2 (∥ b)", "relative_intensity": 0, "raman_active": true, "kinetic_energy": "O 84%", "motion": "shifts H₂O groups"}, {"frequency_cm-1": 138, "symmetry": "B3 (∥ a)", "relative_intensity": 0, "raman_active": true, "kinetic_energy": "O 53%, Cu 34%"}, {"frequency_cm-1": 140, "symmetry": "B1 (∥ c)", "relative_intensity": 2, "raman_active": true, "kinetic_energy": "O 84%", "motion": "shifts H₂O groups"}, {"frequency_cm-1": 150, "symmetry": "A", "relative_intensity": null, "raman_active": true, "kinetic_energy": "O 48%, Se 36%"}, {"frequency_cm-1": 152, "symmetry": "B3 (∥ a)", "relative_intensity": 0, "raman_active": true, "kinetic_energy": "O 67%, Cu 20%"}, {"frequency_cm-1": 156, "symmetry": "B2 (∥ b)", "relative_intensity": 0, "raman_active": true, "kinetic_energy": "O 84%", "motion": "shifts H₂O groups"}, {"frequency_cm-1": 157, "symmetry": "B3 (∥ a)", "relative_intensity": 0, "raman_active": true, "kinetic_energy": "Se 58%, O 33%", "motion": "shifts SeO₃ groups"}, {"frequency_cm-1": 162, "symmetry": "B1 (∥ c)", "relative_intensity": 0, "raman_active": true, "kinetic_energy": "O 49%, Cu 31%, Se 18%"}, {"frequency_cm-1": 179, "symmetry": "A", "relative_intensity": null, "raman_active": true, "kinetic_energy": "O 68%, Cu 15%"}, {"frequency_cm-1": 181, "symmetry": "B1 (∥ c)", "relative_intensity": 0, "raman_active": true, "kinetic_energy": "O 41%, Cu 34%, Se 24%"}, {"frequency_cm-1": 185, "symmetry": "B2 (∥ b)", "relative_intensity": 0, "raman_active": true, "kinetic_energy": "O 69%, Se 22%", "motion": "turns SeO₃ groups"}, {"frequency_cm-1": 186, "symmetry": "A", "relative_intensity": null, "raman_active": true, "kinetic_energy": "O 55%, Se 21%, Cu 21%"}, {"frequency_cm-1": 188, "symmetry": "B3 (∥ a)", "relative_intensity": 0, "raman_active": true, "kinetic_energy": "Cu 55%, O 39%"}, {"frequency_cm-1": 203, "symmetry": "B2 (∥ b)", "relative_intensity": 0, "raman_active": true, "kinetic_energy": "O 59%, Cu 28%"}, {"frequency_cm-1": 204, "symmetry": "B3 (∥ a)", "relative_intensity": 0, "raman_active": true, "kinetic_energy": "O 48%, Cu 28%, Se 21%"}, {"frequency_cm-1": 206, "symmetry": "A", "relative_intensity": null, "raman_active": true, "kinetic_energy": "O 45%, Cu 37%"}, {"frequency_cm-1": 213, "symmetry": "B3 (∥ a)", "relative_intensity": 0, "raman_active": true, "kinetic_energy": "O 79%", "motion": "shifts H₂O groups"}, {"frequency_cm-1": 213, "symmetry": "B2 (∥ b)", "relative_intensity": 0, "raman_active": true, "kinetic_energy": "O 44%, Cu 42%"}, {"frequency_cm-1": 216, "symmetry": "B1 (∥ c)", "relative_intensity": 0, "raman_active": true, "kinetic_energy": "O 79%", "motion": "shifts H₂O groups"}, {"frequency_cm-1": 226, "symmetry": "B2 (∥ b)", "relative_intensity": 0, "raman_active": true, "kinetic_energy": "O 56%, Cu 31%"}, {"frequency_cm-1": 229, "symmetry": "A", "relative_intensity": null, "raman_active": true, "kinetic_energy": "O 82%"}, {"frequency_cm-1": 230, "symmetry": "B1 (∥ c)", "relative_intensity": 0, "raman_active": true, "kinetic_energy": "O 44%, Cu 39%"}, {"frequency_cm-1": 234, "symmetry": "B2 (∥ b)", "relative_intensity": 0, "raman_active": true, "kinetic_energy": "O 84%"}, {"frequency_cm-1": 246, "symmetry": "B3 (∥ a)", "relative_intensity": 0, "raman_active": true, "kinetic_energy": "O 90%"}, {"frequency_cm-1": 250, "symmetry": "A", "relative_intensity": null, "raman_active": true, "kinetic_energy": "O 79%"}, {"frequency_cm-1": 257, "symmetry": "B1 (∥ c)", "relative_intensity": 5, "raman_active": true, "kinetic_energy": "O 81%"}, {"frequency_cm-1": 259, "symmetry": "A", "relative_intensity": null, "raman_active": true, "kinetic_energy": "O 83%"}, {"frequency_cm-1": 276, "symmetry": "B1 (∥ c)", "relative_intensity": 1, "raman_active": true, "kinetic_energy": "O 79%", "motion": "shifts H₂O groups"}, {"frequency_cm-1": 281, "symmetry": "B3 (∥ a)", "relative_intensity": 0, "raman_active": true, "kinetic_energy": "O 78%", "motion": "shifts H₂O groups"}, {"frequency_cm-1": 282, "symmetry": "B2 (∥ b)", "relative_intensity": 2, "raman_active": true, "kinetic_energy": "O 81%"}, {"frequency_cm-1": 290, "symmetry": "B1 (∥ c)", "relative_intensity": 0, "raman_active": true, "kinetic_energy": "O 70%", "motion": "shifts H₂O groups"}, {"frequency_cm-1": 290, "symmetry": "B2 (∥ b)", "relative_intensity": 0, "raman_active": true, "kinetic_energy": "O 67%", "motion": "shifts H₂O groups"}, {"frequency_cm-1": 291, "symmetry": "A", "relative_intensity": null, "raman_active": true, "kinetic_energy": "O 73%", "motion": "shifts H₂O groups"}, {"frequency_cm-1": 305, "symmetry": "B3 (∥ a)", "relative_intensity": 0, "raman_active": true, "kinetic_energy": "O 56%, Cu 32%"}, {"frequency_cm-1": 317, "symmetry": "A", "relative_intensity": null, "raman_active": true, "kinetic_energy": "O 86%"}, {"frequency_cm-1": 345, "symmetry": "B3 (∥ a)", "relative_intensity": 2, "raman_active": true, "kinetic_energy": "O 86%", "motion": "bends SeO₃ groups"}, {"frequency_cm-1": 352, "symmetry": "B2 (∥ b)", "relative_intensity": 3, "raman_active": true, "kinetic_energy": "O 80%", "motion": "bends SeO₃ groups"}, {"frequency_cm-1": 354, "symmetry": "B1 (∥ c)", "relative_intensity": 0, "raman_active": true, "kinetic_energy": "O 80%", "motion": "bends SeO₃ groups"}, {"frequency_cm-1": 368, "symmetry": "B3 (∥ a)", "relative_intensity": 0, "raman_active": true, "kinetic_energy": "O 88%", "motion": "stretches Cu–O"}, {"frequency_cm-1": 374, "symmetry": "A", "relative_intensity": null, "raman_active": true, "kinetic_energy": "O 84%", "motion": "bends SeO₃ groups"}, {"frequency_cm-1": 397, "symmetry": "B1 (∥ c)", "relative_intensity": 0, "raman_active": true, "kinetic_energy": "O 85%", "motion": "shifts H₂O groups"}, {"frequency_cm-1": 397, "symmetry": "B2 (∥ b)", "relative_intensity": 2, "raman_active": true, "kinetic_energy": "O 84%", "motion": "stretches Cu–O"}, {"frequency_cm-1": 423, "symmetry": "B2 (∥ b)", "relative_intensity": 2, "raman_active": true, "kinetic_energy": "O 75%", "motion": "stretches Cu–O"}, {"frequency_cm-1": 429, "symmetry": "B3 (∥ a)", "relative_intensity": 2, "raman_active": true, "kinetic_energy": "O 77%, Cu 17%", "motion": "stretches Cu–O"}, {"frequency_cm-1": 434, "symmetry": "B1 (∥ c)", "relative_intensity": 0, "raman_active": true, "kinetic_energy": "O 79%", "motion": "stretches Cu–O"}, {"frequency_cm-1": 435, "symmetry": "A", "relative_intensity": null, "raman_active": true, "kinetic_energy": "O 62%, H 21%, Cu 16%", "motion": "stretches Cu–O"}, {"frequency_cm-1": 464, "symmetry": "B2 (∥ b)", "relative_intensity": 1, "raman_active": true, "kinetic_energy": "O 85%"}, {"frequency_cm-1": 477, "symmetry": "A", "relative_intensity": null, "raman_active": true, "kinetic_energy": "O 80%", "motion": "bends SeO₃ groups"}, {"frequency_cm-1": 485, "symmetry": "B1 (∥ c)", "relative_intensity": 0, "raman_active": true, "kinetic_energy": "O 79%", "motion": "bends SeO₃ groups"}, {"frequency_cm-1": 487, "symmetry": "B3 (∥ a)", "relative_intensity": 0, "raman_active": true, "kinetic_energy": "O 84%", "motion": "stretches Cu–O"}, {"frequency_cm-1": 514, "symmetry": "B2 (∥ b)", "relative_intensity": 0, "raman_active": true, "kinetic_energy": "H 58%, O 36%", "motion": "turns H₂O groups"}, {"frequency_cm-1": 516, "symmetry": "B1 (∥ c)", "relative_intensity": 0, "raman_active": true, "kinetic_energy": "O 49%, H 44%"}, {"frequency_cm-1": 525, "symmetry": "A", "relative_intensity": null, "raman_active": true, "kinetic_energy": "H 53%, O 43%"}, {"frequency_cm-1": 533, "symmetry": "B3 (∥ a)", "relative_intensity": 3, "raman_active": true, "kinetic_energy": "H 57%, O 36%", "motion": "turns H₂O groups"}, {"frequency_cm-1": 551, "symmetry": "A", "relative_intensity": null, "raman_active": true, "kinetic_energy": "O 56%, H 33%", "motion": "bends SeO₃ groups"}, {"frequency_cm-1": 565, "symmetry": "B1 (∥ c)", "relative_intensity": 0, "raman_active": true, "kinetic_energy": "H 54%, O 39%"}, {"frequency_cm-1": 568, "symmetry": "B3 (∥ a)", "relative_intensity": 8, "raman_active": true, "kinetic_energy": "O 50%, H 40%"}, {"frequency_cm-1": 569, "symmetry": "B2 (∥ b)", "relative_intensity": 9, "raman_active": true, "kinetic_energy": "O 57%, H 29%", "motion": "bends SeO₃ groups"}, {"frequency_cm-1": 602, "symmetry": "B2 (∥ b)", "relative_intensity": 0, "raman_active": true, "kinetic_energy": "H 92%", "motion": "turns H₂O groups"}, {"frequency_cm-1": 616, "symmetry": "A", "relative_intensity": null, "raman_active": true, "kinetic_energy": "H 89%", "motion": "turns H₂O groups"}, {"frequency_cm-1": 628, "symmetry": "B3 (∥ a)", "relative_intensity": 3, "raman_active": true, "kinetic_energy": "H 90%", "motion": "turns H₂O groups"}, {"frequency_cm-1": 633, "symmetry": "B1 (∥ c)", "relative_intensity": 2, "raman_active": true, "kinetic_energy": "H 91%", "motion": "turns H₂O groups"}, {"frequency_cm-1": 662, "symmetry": "A", "relative_intensity": null, "raman_active": true, "kinetic_energy": "O 78%, Se 15%", "motion": "stretches Se–O antisymmetrically"}, {"frequency_cm-1": 666, "symmetry": "B2 (∥ b)", "relative_intensity": 3, "raman_active": true, "kinetic_energy": "O 81%", "motion": "stretches Se–O antisymmetrically"}, {"frequency_cm-1": 666, "symmetry": "B1 (∥ c)", "relative_intensity": 50, "raman_active": true, "kinetic_energy": "O 82%, Se 16%", "motion": "stretches Se–O antisymmetrically"}, {"frequency_cm-1": 681, "symmetry": "A", "relative_intensity": null, "raman_active": true, "kinetic_energy": "O 69%, H 17%", "motion": "stretches Se–O antisymmetrically"}, {"frequency_cm-1": 687, "symmetry": "B3 (∥ a)", "relative_intensity": 13, "raman_active": true, "kinetic_energy": "O 76%, Se 16%", "motion": "stretches Se–O antisymmetrically"}, {"frequency_cm-1": 714, "symmetry": "B1 (∥ c)", "relative_intensity": 0, "raman_active": true, "kinetic_energy": "O 64%, H 23%", "motion": "stretches Se–O antisymmetrically"}, {"frequency_cm-1": 715, "symmetry": "B3 (∥ a)", "relative_intensity": 0, "raman_active": true, "kinetic_energy": "O 59%, H 30%", "motion": "stretches Se–O antisymmetrically"}, {"frequency_cm-1": 722, "symmetry": "B2 (∥ b)", "relative_intensity": 14, "raman_active": true, "kinetic_energy": "O 71%", "motion": "stretches Se–O antisymmetrically"}, {"frequency_cm-1": 754, "symmetry": "B2 (∥ b)", "relative_intensity": 3, "raman_active": true, "kinetic_energy": "H 77%, O 21%", "motion": "turns H₂O groups"}, {"frequency_cm-1": 757, "symmetry": "B3 (∥ a)", "relative_intensity": 0, "raman_active": true, "kinetic_energy": "H 88%", "motion": "turns H₂O groups"}, {"frequency_cm-1": 759, "symmetry": "A", "relative_intensity": null, "raman_active": true, "kinetic_energy": "H 76%, O 22%", "motion": "turns H₂O groups"}, {"frequency_cm-1": 759, "symmetry": "B1 (∥ c)", "relative_intensity": 4, "raman_active": true, "kinetic_energy": "H 73%, O 23%", "motion": "turns H₂O groups"}, {"frequency_cm-1": 769, "symmetry": "A", "relative_intensity": null, "raman_active": true, "kinetic_energy": "H 74%, O 22%", "motion": "turns H₂O groups"}, {"frequency_cm-1": 787, "symmetry": "B1 (∥ c)", "relative_intensity": 5, "raman_active": true, "kinetic_energy": "H 82%, O 15%", "motion": "turns H₂O groups"}, {"frequency_cm-1": 789, "symmetry": "B2 (∥ b)", "relative_intensity": 2, "raman_active": true, "kinetic_energy": "H 73%, O 24%", "motion": "turns H₂O groups"}, {"frequency_cm-1": 794, "symmetry": "B3 (∥ a)", "relative_intensity": 4, "raman_active": true, "kinetic_energy": "O 85%", "motion": "stretches Se–O symmetrically"}, {"frequency_cm-1": 802, "symmetry": "B1 (∥ c)", "relative_intensity": 0, "raman_active": true, "kinetic_energy": "O 76%, H 16%", "motion": "stretches Se–O symmetrically"}, {"frequency_cm-1": 802, "symmetry": "A", "relative_intensity": null, "raman_active": true, "kinetic_energy": "O 70%, H 23%", "motion": "stretches Se–O symmetrically"}, {"frequency_cm-1": 811, "symmetry": "B3 (∥ a)", "relative_intensity": 0, "raman_active": true, "kinetic_energy": "H 65%, O 29%", "motion": "turns H₂O groups"}, {"frequency_cm-1": 814, "symmetry": "B2 (∥ b)", "relative_intensity": 0, "raman_active": true, "kinetic_energy": "O 62%, H 31%", "motion": "stretches Se–O symmetrically"}, {"frequency_cm-1": 966, "symmetry": "B1 (∥ c)", "relative_intensity": 0, "raman_active": true, "kinetic_energy": "H 97%", "motion": "turns H₂O groups"}, {"frequency_cm-1": 966, "symmetry": "B2 (∥ b)", "relative_intensity": 0, "raman_active": true, "kinetic_energy": "H 97%", "motion": "turns H₂O groups"}, {"frequency_cm-1": 970, "symmetry": "A", "relative_intensity": null, "raman_active": true, "kinetic_energy": "H 93%", "motion": "turns H₂O groups"}, {"frequency_cm-1": 972, "symmetry": "B3 (∥ a)", "relative_intensity": 5, "raman_active": true, "kinetic_energy": "H 93%", "motion": "turns H₂O groups"}, {"frequency_cm-1": 979, "symmetry": "A", "relative_intensity": null, "raman_active": true, "kinetic_energy": "H 96%", "motion": "turns H₂O groups"}, {"frequency_cm-1": 986, "symmetry": "B3 (∥ a)", "relative_intensity": 1, "raman_active": true, "kinetic_energy": "H 95%", "motion": "turns H₂O groups"}, {"frequency_cm-1": 990, "symmetry": "B2 (∥ b)", "relative_intensity": 9, "raman_active": true, "kinetic_energy": "H 92%", "motion": "turns H₂O groups"}, {"frequency_cm-1": 991, "symmetry": "B1 (∥ c)", "relative_intensity": 0, "raman_active": true, "kinetic_energy": "H 92%", "motion": "turns H₂O groups"}, {"frequency_cm-1": 1637, "symmetry": "B1 (∥ c)", "relative_intensity": 1, "raman_active": true, "kinetic_energy": "H 94%", "motion": "bends H₂O groups"}, {"frequency_cm-1": 1640, "symmetry": "B2 (∥ b)", "relative_intensity": 3, "raman_active": true, "kinetic_energy": "H 94%", "motion": "bends H₂O groups"}, {"frequency_cm-1": 1661, "symmetry": "A", "relative_intensity": null, "raman_active": true, "kinetic_energy": "H 94%", "motion": "bends H₂O groups"}, {"frequency_cm-1": 1661, "symmetry": "B3 (∥ a)", "relative_intensity": 3, "raman_active": true, "kinetic_energy": "H 94%", "motion": "bends H₂O groups"}, {"frequency_cm-1": 1669, "symmetry": "B3 (∥ a)", "relative_intensity": 6, "raman_active": true, "kinetic_energy": "H 93%", "motion": "bends H₂O groups"}, {"frequency_cm-1": 1672, "symmetry": "B1 (∥ c)", "relative_intensity": 2, "raman_active": true, "kinetic_energy": "H 93%", "motion": "bends H₂O groups"}, {"frequency_cm-1": 1693, "symmetry": "A", "relative_intensity": null, "raman_active": true, "kinetic_energy": "H 93%", "motion": "bends H₂O groups"}, {"frequency_cm-1": 1695, "symmetry": "B2 (∥ b)", "relative_intensity": 0, "raman_active": true, "kinetic_energy": "H 93%", "motion": "bends H₂O groups"}, {"frequency_cm-1": 3064, "symmetry": "A", "relative_intensity": null, "raman_active": true, "kinetic_energy": "H 91%", "motion": "stretches O–H antisymmetrically"}, {"frequency_cm-1": 3069, "symmetry": "B1 (∥ c)", "relative_intensity": 65, "raman_active": true, "kinetic_energy": "H 91%", "motion": "stretches O–H antisymmetrically"}, {"frequency_cm-1": 3085, "symmetry": "B3 (∥ a)", "relative_intensity": 100, "raman_active": true, "kinetic_energy": "H 91%", "motion": "stretches O–H antisymmetrically"}, {"frequency_cm-1": 3093, "symmetry": "B3 (∥ a)", "relative_intensity": 1, "raman_active": true, "kinetic_energy": "H 96%", "motion": "stretches O–H symmetrically"}, {"frequency_cm-1": 3097, "symmetry": "B2 (∥ b)", "relative_intensity": 36, "raman_active": true, "kinetic_energy": "H 92%", "motion": "stretches O–H antisymmetrically"}, {"frequency_cm-1": 3101, "symmetry": "A", "relative_intensity": null, "raman_active": true, "kinetic_energy": "H 96%", "motion": "stretches O–H symmetrically"}, {"frequency_cm-1": 3113, "symmetry": "B2 (∥ b)", "relative_intensity": 43, "raman_active": true, "kinetic_energy": "H 95%", "motion": "stretches O–H symmetrically"}, {"frequency_cm-1": 3119, "symmetry": "B1 (∥ c)", "relative_intensity": 37, "raman_active": true, "kinetic_energy": "H 96%", "motion": "stretches O–H symmetrically"}, {"frequency_cm-1": 3356, "symmetry": "A", "relative_intensity": null, "raman_active": true, "kinetic_energy": "H 94%", "motion": "stretches O–H"}, {"frequency_cm-1": 3360, "symmetry": "B2 (∥ b)", "relative_intensity": 22, "raman_active": true, "kinetic_energy": "H 94%", "motion": "stretches O–H"}, {"frequency_cm-1": 3362, "symmetry": "B3 (∥ a)", "relative_intensity": 72, "raman_active": true, "kinetic_energy": "H 94%", "motion": "stretches O–H"}, {"frequency_cm-1": 3364, "symmetry": "B1 (∥ c)", "relative_intensity": 1, "raman_active": true, "kinetic_energy": "H 94%", "motion": "stretches O–H"}, {"frequency_cm-1": 3622, "symmetry": "B2 (∥ b)", "relative_intensity": 28, "raman_active": true, "kinetic_energy": "H 94%", "motion": "stretches O–H"}, {"frequency_cm-1": 3624, "symmetry": "A", "relative_intensity": null, "raman_active": true, "kinetic_energy": "H 94%", "motion": "stretches O–H"}, {"frequency_cm-1": 3627, "symmetry": "B1 (∥ c)", "relative_intensity": 2, "raman_active": true, "kinetic_energy": "H 94%", "motion": "stretches O–H"}, {"frequency_cm-1": 3631, "symmetry": "B3 (∥ a)", "relative_intensity": 4, "raman_active": true, "kinetic_energy": "H 94%", "motion": "stretches O–H"}]}, "ground_state": {"method": "r²SCAN", "program": "dft", "energy_above_hull_meV_per_atom": 0, "magnetic_order": "antiferromagnetic"}, "notes_on_the_results": {"notes": ["The Born charges, as means over directions and each element's atoms, are 1.98 for Cu, 0.65 for H, 2.75 for Se and −1.47 for O. A line's dipole needn't follow from the mean Born charges, since their principal values run from 1.26 to 2.42 for Cu, from 0.21 to 1.74 for H, from 1.29 to 3.56 for Se and from −2.94 to −0.73 for O.", "The remaining notes are on the crystal's structure and ground state.", "Without a U, the gap in r²SCAN of a compound with moments on an open d shell can be several times too narrow."]}, "run_times": {"this_property": ["r²SCAN finite-difference Γ-point phonons with their ground state (44 atoms, 36 k-points, spin-polarised): 73 min on 16 vCPUs (Intel Xeon).", "r²SCAN single point with Berry-phase polarisation, 67 runs (44 atoms, 80 k-points, spin-polarised): 51 s to 2.6 min each on 16 vCPUs, summing to 1.8 h.", "HSE06 single point (44 atoms, 12 k-points, spin-polarised): 2.4 min on 16 vCPUs (Intel Xeon).", "HSE06 DFPT permittivity and Born charges with their ground state (44 atoms, 12 k-points, further k-points of its own for the field's response, spin-polarised): 17 min on 32 vCPUs (Intel Xeon).", "Together these used 58 vCPU-hours."]}}